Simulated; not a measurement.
{"formula": "Ba2MgOsO6", "space_group": "Fm-3m", "property": "band gap", "method": {"name": "HSE06, without phonons or spin–orbit coupling", "program": "The DFT code, with its own PAW data", "known_error": "In our one test on a magnet of a 4d or 5d metal HSE06's gap was about 2 eV wider than the measured one, and in 44 magnetic insulators of 3d metals it missed by 0.7 eV on average."}, "notes": ["HSE06 with spin–orbit coupling isn't set up here for magnets.", "Spin–orbit coupling, which is left out, may change this gap.", "The remaining notes are on the crystal's structure and ground state.", "Without a U, r²SCAN can turn an insulating oxide or halide with moments into a metal.", "The magnetic orders were compared without spin–orbit coupling, which is strong on Os, and can change which is lowest.", "r²SCAN can give a metal moments that are too large, or that the real one lacks, and can choose the wrong order."], "caution": "Some of these results are doubtful; see the notes after them.", "structure": {"cell": {"a": 8.076}, "sites": [["Ba", "8c", 0.25, 0.25, 0.25], ["Mg", "4a", 0, 0, 0], ["Os", "4b", 0.5, 0.5, 0.5], ["O", "24e", 0.2608, 0, 0]], "relaxed_in": "r²SCAN", "starting_structure": "a calculated one from the Materials Project"}, "values": {"band_gap_eV": 0.8, "gap_type": null, "least_direct_gap_eV": null, "band_gap_with_spin_orbit_eV": null}, "ground_state": {"method": "r²SCAN", "program": "dft", "energy_above_hull_meV_per_atom": 0, "band_gap_eV": 0.0, "band_gap_with_spin_orbit_eV": 0.0, "magnetic_order": "ferromagnetic"}, "notes_on_the_results": {"notes": ["By itself the majority spin has a gap of 0.80 eV, and the minority spin one of 2.57.", "The band edges were sought over the whole zone, but the least direct gap wasn't.", "HSE06's state is the lowest that the DFT code found in a search among other orbitals, spin states and valences, in the ground state's cell and magnetic order.", "It lies 23 meV per atom below the state that HSE06 reaches without a search, which has no gap.", "Its electrons have less symmetry than the structure, which wasn't relaxed in that state.", "A distortion would probably widen the gap.", "The search can miss a lower state, and doesn't try orders of the charges or orbitals that need a larger cell.", "The gap is from a k-mesh of 125 points, and changes by under 1% on one of 343.", "HSE06 can hold up moments and open a false gap in a compound of a 4d or 5d metal that is really a metal, as many ruthenates and molybdates are.", "The structure was relaxed as a metal's, since r²SCAN leaves it no gap.", "The remaining notes are on the crystal's structure and ground state.", "The Os ions lie on a symmetry axis and, by a rough count from the net moment, may have their d level partly filled. Uniform strains that split it led to no clearly lower state, but no run started from a Jahn–Teller distortion that alternates from ion to ion. So r²SCAN could have missed a gap that needs such a distortion, or an order of the orbitals or charges."]}, "run_times": {"this_property": ["HSE06 single point (10 atoms, 5×5×5 k-mesh, spin-polarised): 40 s on 16 vCPUs (Intel Xeon).", "HSE06 search for a lower state of the electrons (10 atoms, 5×5×5 k-mesh, spin-polarised): 11 min on 16 vCPUs (Intel Xeon).", "HSE06 single point with a search for the band edges (10 atoms, 5×5×5 k-mesh, spin-polarised): 30 s on 16 vCPUs (Intel Xeon).", "HSE06 single point with a search for the band edges, on a denser k-mesh (10 atoms, 7×7×7 k-mesh, spin-polarised): 84 s on 16 vCPUs (Intel Xeon).", "Together these used 3.6 vCPU-hours."]}}